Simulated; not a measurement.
{"formula": "BaCu2Ga", "space_group": "Pmmn", "property": "orbital make-up of the electronic states", "method": {"name": "r²SCAN, with Löwdin's projections of the states", "program": "our DFT code", "known_error": "In our tests on 61 crystals, our DFT code and VASP agreed within 0.05 eV on a centre and 1 point on a share nine times in ten, but another choice of orbitals often changes a share by 10 to 60% of itself, and typically moves a centre by 0.1 eV, or by 0.3 for an early metal's d and 0.7 for a metal's p."}, "notes": ["Our DFT code projects the states on free atoms' orbitals, made orthogonal by Löwdin's method, and our own script averages over energy, so counts and shares are approximate.", "A shell's centre is the mean energy of the middle 80% of its filled states, over all its element's atoms, and its marks are the means around their 10% and 90% points. Its count includes its share of the bonds, so a formally empty shell has one too.", "Energies are from the Fermi level, and states are counted down to −12 eV, or −17 for Ba 5p, Ga 4s and Ga 4p. A shell may have gaps between its marks, so its centre is a mean and needn't be a level. Weight in a distant band can pull a mark far out, and the centre too.", "Densities of states are of both spins, and are converged to about 5%, except beside narrow peaks and in dips. Those at the Fermi level are averaged over about 0.1 eV, so beside a steep edge they take in its tail.", "The rest of the states lies in shells that aren't named, such as most elements' outer s, or in no orbital, as between the atoms. Most metals' empty p shells aren't projected on, so their neighbours' counts and shares take in part of that weight.", "The empty d shell of Ba is projected on for the shares, and not for the counts.", "The d shell of Ba is wide enough to take in part of the neighbours' states, so its weight at the Fermi level can be too high.", "These states are calculated without spin–orbit coupling, which would split Ba 5p."], "caution": "The crystal's structure or ground state is in some doubt; see the notes after the results.", "values": {"filled_shells": {"Ba 5p": {"electrons_per_atom": 6.0, "centre_eV": -14.1, "lower_mark_eV": -14.4, "upper_mark_eV": -13.9}, "Cu 3d": {"electrons_per_atom": 9.8, "centre_eV": -3.15, "lower_mark_eV": -4.0, "upper_mark_eV": -2.3}, "Ga 4s": {"electrons_per_atom": 1.5, "centre_eV": -6.54, "lower_mark_eV": -8.3, "upper_mark_eV": -1.9}, "Ga 4p": {"electrons_per_atom": 3.2, "centre_eV": -2.34, "lower_mark_eV": -5.4, "upper_mark_eV": -0.3}}, "states_at_the_fermi_level_per_eV_per_atom": 0.48, "mean_states_per_eV_per_atom_in_ranges_from_the_fermi_level": {"−1.5 to 0 eV": 0.46, "−0.3 to 0 eV": 0.56, "0 to 0.3 eV": 0.46, "0 to 1.5 eV": 0.54}, "shares_at_the_fermi_level_percent": {"Ga 4p": 38, "Ba 5d": 31, "Cu 3d": 13, "Ga 4s": 2, "the rest": 16}, "states_at_the_fermi_level_per_eV_per_atom_of_its_element": {"Ba 5d": 0.6, "Cu 3d": 0.12, "Ga 4s": 0.039, "Ga 4p": 0.73}}, "structure": {"origin_choice": 2, "cell": {"a": 4.311, "b": 6.817, "c": 6.096}, "sites": [["Ba", "2a", 0.25, 0.25, 0.1056], ["Cu", "4e", 0.25, 0.0645, 0.5812], ["Ga", "2b", 0.25, 0.75, 0.3724]], "relaxed_in": "r²SCAN", "starting_structure": "a calculated one from the Alexandria database"}, "ground_state": {"method": "r²SCAN", "program": "our DFT code", "energy_above_hull_meV_per_atom": 19, "magnetic_order": "none"}, "notes_on_the_results": {"notes": ["Within 1.5 eV of the Fermi level the density of states, per eV and atom and averaged over about 0.1 eV, is highest (0.76) at the upper end of that range. Within 1.5 eV of the Fermi level it is lowest (0.39) at +1.25 eV.", "The remaining notes are on the crystal's structure and ground state.", "Another structure of this formula, one from the Materials Project in space group R-3m, lies 14 meV per atom below the crystal."]}, "run_times": {"this_property": ["Our DFT code, r²SCAN single point with density of states, 2 runs (8 atoms, 240 k-points, 1,650-point k-mesh for the density of states): 13 to 19 s each on 16 vCPUs (AMD EPYC).", "Of these, the runs added for the analysis of the shells (methods run: r²SCAN) used 3.5 vCPU-minutes.", "Of these, the runs added for the analysis of the Fermi level (methods run: r²SCAN) used 5.1 vCPU-minutes.", "A calculation may also rest on runs that weren't added for it."]}}